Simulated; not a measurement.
{"formula": "CuAlO2", "space_group": "P6_3/mmc", "property": "point defect", "of": {"defect": "N on O's site"}, "method": {"name": "HSE06 supercell at one k-point, with the atoms held where r²SCAN left them after a search in PBEsol, and corrected for its size", "program": "VASP 6.6.1, with our DFT code for the band gap and the permittivities, and pydefect 0.10.1 for the correction", "known_error": "Only two deep acceptors' levels were checked, which were 0.06 and 0.13 eV deeper than measured; it binds localised holes less deeply than our study in r²SCAN, by up to 2 eV in the widest gaps."}, "notes": ["Charges from +1 to −1 were calculated, in a supercell of 96 atoms whose images lie 9.9 Å apart. There, at one mean-value k-point, away from Γ, VASP relaxed eight defect structures with PBEsol, and then, with r²SCAN, the best at each charge that the defect held. A relaxation stops, often at its first step in the second functional, once it is predicted to gain under 4 meV more in the first or 8 meV in the second, and that gain is counted. One that runs out of steps may have up to 50 meV left. The size correction (after Kumagai and Oba) uses a static permittivity of 6.7 to 10.2 by axis.", "Only the nearest neighbours are listed, so longer bonds may be left out.", "The remaining notes are on the crystal's structure and ground state.", "r²SCAN puts Cu's and Ag's filled d levels too high, so such a compound's gap is typically 0.8 to 1.5 eV too narrow, and can close."], "caution": "Some of these results are doubtful; see the notes after them.", "values": {"host_band_gap_eV": 3.49, "stable_charges": [0, -1], "further_charges_may_be_stable": true, "transition_levels": [{"charges": "0/-1", "above_valence_band_eV": 0.79, "below_conduction_band_eV": 2.7}]}, "structure": {"cell": {"a": 2.845, "c": 11.295}, "sites": [["Cu", "2c", "1/3", "2/3", 0.25], ["Al", "2a", 0, 0, 0], ["O", "4f", "1/3", "2/3", 0.0853]], "relaxed_in": "r²SCAN", "starting_structure": "a measured one from the Crystallography Open Database"}, "ground_state": {"method": "r²SCAN", "program": "our DFT code", "energy_above_hull_meV_per_atom": 0, "magnetic_order": "none"}, "notes_on_the_results": {"notes": ["VASP then ran HSE06 on two of the defect's structures and on the perfect cell, with the atoms held. Those are the states that were stable in r²SCAN or might become so, and the hybrid hasn't tested any other charge. The valence-band top is the perfect cell's highest level, moved by r²SCAN's step from its k-point to the true top, and the gap of 3.5 eV is HSE06's by our DFT code.", "As the Fermi level rises through the gap, the defect's charge goes from 0 to −1. (0/−1) lies 0.79 eV above the valence-band top and 2.70 eV below the conduction-band bottom. No positive state was found to be stable in the gap (but no starting structure put a second hole into the first one's distortion).", "Counting from the valence-band top, the study from r²SCAN's energies, in the same gap, has (0/−1) at 0.83 eV. That study's energy at a charge of 0 isn't plain r²SCAN's, whose self-interaction tends to spread a carrier. The trapped hole's energy is taken from its orbital, as calculated in the same structure without that carrier.", "At a charge of −1, it has 1 Cu at 1.81 Å and 3 Al at 1.88 Å, where O had 1 Cu at 1.86 Å and 3 Al at 1.90 Å. At a charge of 0, with one unpaired electron and 37% of the atoms' spin on one Cu, it has 1 Cu at 1.79 Å and 3 Al at 1.90 Å, where O had 1 Cu at 1.86 Å and 3 Al at 1.90 Å.", "With self-interaction taken out, the study in r²SCAN traps a hole 0.83 eV from the valence-band top, at a charge of 0. Methods can differ by half an eV or more on such a carrier, even on one structure.", "HSE06 often makes so wide a gap too narrow, by a few tenths of an eV or, in the widest, by over 2 eV, so levels may lie further from one edge or both than is given, and one just inside the true gap may be missed."]}, "run_times": {"this_property": ["Our DFT code, r²SCAN single point (8 atoms, 128 k-points): 3 s on 4 vCPUs (AMD EPYC 9R45).", "Our DFT code, HSE06 single point with band energies (8 atoms, 128 k-points, bands at 4 k-points): 19 s on 16 vCPUs (Intel Xeon).", "Our DFT code, r²SCAN single point with band energies (8 atoms, 300 k-points, bands at 4 k-points): 5 s on 4 vCPUs (Intel Xeon 6975P-C).", "Our DFT code, r²SCAN DFPT Γ-point phonons, permittivity and Born charges with their ground state (8 atoms, 300 k-points, further k-points of its own for the field's response): 28 s on 4 vCPUs (AMD EPYC 9R45).", "pydefect, finite-size charge corrections, 13 runs: 2 to 5 s each on 4 vCPUs (AMD EPYC), summing to 35 s.", "Its runs, timed or not, include those on the perfect crystal, and the semilocal search for the defect's structures."]}}